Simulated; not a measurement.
{"formula": "Cd2PAt", "space_group": "I-42d", "property": "effective masses", "method": {"name": "r²SCAN+rVV10 without spin–orbit coupling or phonons, as the bare bands' conductivity masses, averaged over each edge's carriers at 300 K", "program": "The DFT code and BoltzTraP2 26.3.1", "known_error": "Without spin–orbit coupling, masses in compounds of Tl, Pb, Bi, Po or At can be far off, and in our tests on two lead chalcogenides were about four times the measured ones or more."}, "notes": ["A carrier's mass is the harmonic mean over directions.", "The distance to the next band is the least at one k-point, among the states within 0.1 eV of the edge.", "Spin–orbit coupling on its heavy atoms can change the masses markedly.", "Spin–orbit coupling splits a degenerate valence top, and can make the holes' density-of-states mass lighter.", "The remaining notes are on the crystal's structure and ground state.", "Nearly all the compounds of At from which the hull is built are copies of like elements' compounds, so a missing competing phase is likelier than usual.", "Spin–orbit coupling, left out unless a result names it, is strong in At. In our r²SCAN tests it raised four astatides' formation energies by 0.2 eV per At atom, lowered KAtF₄'s by as much, and narrowed the astatides' gaps by up to 0.9 eV.", "The ground state's two gaps alone don't show whether spin–orbit coupling has inverted the bands.", "The gap in r²SCAN+rVV10 is typically 20 to 30% too narrow, by our tests.", "With spin–orbit coupling a gap in r²SCAN+rVV10 is usually too narrow, unless the bands are inverted, so it needn't be nearer the real one than the gap without."], "values": {"electron_mass_mₑ": 0.11, "electron_masses_by_direction_mₑ": {"in the ab plane": 0.1, "along c": 0.12}, "electron_density_of_states_mass_mₑ": 0.1, "effective_density_of_conduction_states_at_300_K_per_cm3": 8.3e+17, "conduction_bottom_at": "Γ", "distance_to_the_next_conduction_band_eV": 1.27, "hole_mass_mₑ": 0.64, "hole_masses_by_direction_mₑ": {"in the ab plane": 0.59, "along c": 0.75}, "hole_density_of_states_mass_mₑ": 1.4, "effective_density_of_valence_states_at_300_K_per_cm3": 4.3e+19, "valence_top_at": "Γ", "distance_to_the_next_valence_band_eV": 0.0}, "structure": {"cell": {"a": 6.437, "c": 12.591}, "sites": [["Cd", "8d", 0.1569, 0.25, 0.125], ["P", "4a", 0, 0, 0], ["At", "4b", 0, 0, 0.5]], "relaxed_in": "r²SCAN+rVV10", "starting_structure": "a guess, made by putting other elements into another crystal's structure, with its cell estimated from like compounds, by learned potentials and a fit to DFT's volumes"}, "ground_state": {"method": "r²SCAN+rVV10", "program": "dft", "energy_above_hull_meV_per_atom": 3, "magnetic_order": "none"}, "notes_on_the_results": {"notes": ["Two bands meet at the valence top, to within 5 meV."]}, "run_times": {"this_property": ["r²SCAN+rVV10 single point with band energies (8 atoms, 32 k-points, bands at 27 k-points): 63 s on 4 vCPUs (Intel Xeon).", "r²SCAN+rVV10 single point with band energies, 5 runs (8 atoms, 32 k-points): from 32 s (bands at 114 k-points) to 62 s (bands at 256 k-points) on 16 vCPUs, summing to 4.0 min.", "BoltzTraP2, band interpolation and Boltzmann transport (8 atoms, 4 bands, 548 irreducible k-points): 10 s on 4 vCPUs (Intel Xeon).", "Together these used 68 vCPU-minutes."]}}